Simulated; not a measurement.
{"step": "Al(EtCp)Cl2* → AlCl2* + (EtCp)*", "abbreviations": {"EtCp": "ethylcyclopentadienyl, C7H9"}, "face": "CoAl(110)", "about": "Part of a network of reactions for the thermal atomic layer deposition of CoAl on itself. The slab was cut from the crystal at rev-vdW-DF2's lattice (a = 2.839 Å), and is 6.2 Å thick, with its lowest 50% of atoms held and Al and Co outermost. It's the face that NiAl and RhAl have lowest in rev-vdW-DF2, and its surface energy is 5% above that of CoAl's own lowest, (210), at the middle of the film's range of chemical potentials. In rev-vdW-DF2's tests of this slab with Cl, CO and an adatom, a finer k-mesh than the energies' moved an energy of adsorption by up to 0.02 eV (0.8%), a wider cell (where the site was the same) by 0.006 eV (0.3%), and more held layers by 0.04 eV (1.9%), where the percentages are of those energies' mean size. The clean slab has no moment in rev-vdW-DF2, but r²SCAN+rVV10 has a magnetic state that is 41 meV an atom lower, which isn't used.", "method": "Plane-wave PAW DFT in our DFT code. rev-vdW-DF2 made the structures and vibrations, from starts that learned potentials proposed, and r²SCAN+rVV10, optB88-vdW and RPBE are single points on those structures. optB88-vdW is close kin to rev-vdW-DF2, so their agreement shows little, and RPBE has no dispersion, so it binds large fragments too weakly. A star marks what is adsorbed. Each fragment is alone in its cell on a clean face, where a film that grows is crowded and rough. Energies are electronic, with no zero-point energy unless they say so. The slab is Al56Co56, with its lowest 56 atoms held, in a cell of 1.60 nm² by 25 Å, with a dipole correction. Its k-mesh is 2×2 shifted for structures and 2×2 shifted for energies, which are extrapolated from a Gaussian smearing of 0.2 eV. Each energy had a search for lower electronic states. rev-vdW-DF2's also tested for a magnet, and the other methods have spin only where it found one. Wavenumbers are with the slab held still, so by the reduced mass the stretch of a bond to one of its atoms is too low, by up to about half where that atom is much the lighter. Reactants and products are each at their lowest found, and apart, from runs that aren't among those timed here. Free molecules and solids were relaxed in rev-vdW-DF2 too, in cells and meshes of their own, and each method has one cutoff for them and the slab. Atoms count as bonded within 1.22 times the sum of their covalent radii plus 0.1 Å, and hollows of different stacking aren't told apart.", "search": "The learned potential PET-MAD began 32 scans, and refined the lowest, which it also tried at 24 other places. Another learned potential climbed from 32 copies of the lowest tops. DFT tried 3 of the lowest paths, and a lower one may exist. Moves between sites and conformers are taken to be faster than the step. One calculator jumped between all these structures, which is the likely cause of any warning on its trajectory's energy.", "known_errors": ["Against 15 barriers of small molecules on Ru, Rh, Ir and NiAl, derived from measurements (three are those of functionals that match molecular beams, one of them RPBE), the mean absolute error was 0.41 eV (46% of the mean size) in rev-vdW-DF2, 0.50 (55%) in r²SCAN+rVV10, 0.35 (39%) in optB88-vdW and 0.16 (18%) in RPBE. On average rev-vdW-DF2 put the 7 from the gas 0.56 eV (77%) too low, the 5 splittings on the surface 0.29 eV (31%) too low and the 3 recombinations 0.28 eV (22%) too high. In rev-vdW-DF2, 29 differences between them of over 0.2 eV (0.87 on average) were 58% off, and 86% had the right sign. So rev-vdW-DF2 missed our pass mark (0.2 eV and 25%, with differences under 50% off and 85% right in sign). RPBE met it. Trends between faces are barely tested. No measured case had a halogen, a precursor or a large ligand, or was on Mo or a silicide.", "In all 26 whole reactions that were checked against tabulated enthalpies (of metal halides, carbonyls and RuO₄), all four methods put the way from the gaseous precursor to the film too far uphill, by a mean 1.6 to 1.9 eV a molecule (47% to 57% of the mean size). Their spread doesn't show this error, and how it's shared among the steps is unknown.", "A random 162 steps were searched again on PET-MAD alone, about three times as hard and from another seed. In rev-vdW-DF2 its top was over 0.1 eV lower (about 14% of a typical barrier) in 24, and that much higher in 11. Only 10 of the lower ones were converged saddles that lead to the products, and those were at most 0.5 eV lower.", "As a test of the program alone, VASP made r²SCAN+rVV10 single points on the same structures for 1099 steps of smaller fragments without spin. Its barriers differed from our DFT code's by a mean 0.004 eV (0.6% of their mean size), and by at most 0.03."], "outcome": "The top is a saddle that was converged on DFT's forces, with a negative curvature along its mode. DFT relaxations from its two sides gave the structures before and after it. Those could stop at 0.05 eV/Å, so either may be a shelf and no true minimum.", "top_above_the_reactants_eV": {"rev-vdW-DF2": 0.59, "r²SCAN+rVV10": 0.69, "optB88-vdW": 0.55, "RPBE": 0.3, "range": "0.39 eV, 73% of their mean size (0.14 eV without RPBE)"}, "top_above_the_free_molecule_eV": {"rev-vdW-DF2": -2.66, "r²SCAN+rVV10": -2.99, "optB88-vdW": -2.51, "RPBE": -0.81, "range": "2.18 eV, 97% of their mean size (0.48 eV without RPBE)", "signs": "agree"}, "reaction_energy_eV": {"rev-vdW-DF2": 0.31, "r²SCAN+rVV10": 0.46, "optB88-vdW": 0.25, "RPBE": -0.03, "range": "0.49 eV, 187% of their mean size (0.21 eV without RPBE)", "signs": "too near zero to tell"}, "rates": {"about": "By transition-state theory, at kT/h over the highest in free energy of the top and the two sides, with no tunnelling, diffusion or count of equivalent paths. Where two fragments meet, a constant is per site, and is to be multiplied by both coverages. The adsorbate's atoms vibrate harmonically on a rigid slab, with imaginary modes and those under 50 cm⁻¹ raised to that, which understates the entropy of what is loosely bound.", "°C": [200, 300, 400], "forward": {"rev-vdW-DF2_zero_point_change_to_the_top_eV": -0.02, "rev-vdW-DF2_prefactor_over_the_top_at_300_°C_per_s": "2.0e+13", "log10_rate_constant_per_s": {"rev-vdW-DF2": [7.2, 8.3, 9.1], "r²SCAN+rVV10": [6.1, 7.4, 8.3], "optB88-vdW": [7.6, 8.6, 9.4], "RPBE": [10.2, 10.8, 11.2], "range": [4.1, 3.4, 2.9], "range_without_RPBE": [1.5, 1.2, 1.1]}}, "backward": {"rev-vdW-DF2_zero_point_change_to_the_top_eV": 0.0, "rev-vdW-DF2_prefactor_over_the_top_at_300_°C_per_s": "4.2e+11", "log10_rate_constant_per_s": {"rev-vdW-DF2": [8.7, 9.2, 9.6], "r²SCAN+rVV10": [9.2, 9.6, 9.9], "optB88-vdW": [8.4, 9.0, 9.4], "RPBE": [8.1, 8.7, 9.1], "range": [1.1, 0.9, 0.8], "range_without_RPBE": [0.8, 0.6, 0.5]}}, "from_the_gas": {"about": "Of an ideal gas that is trapped at every collision, and then either leaves or takes this step, on 15 sites a nm².", "collisions_per_site_and_s_at_10_Pa": [5800.0, 5300.0, 4900.0], "log10_chance_per_collision": {"rev-vdW-DF2": [0.0, 0.0, 0.0], "r²SCAN+rVV10": [0.0, 0.0, 0.0], "optB88-vdW": [0.0, 0.0, 0.0], "RPBE": [0.0, 0.0, -0.2], "range": [0.0, 0.0, 0.2], "range_without_RPBE": [0.0, 0.0, 0.0]}}}, "in_rev-vdW-DF2": {"apart": {"Al(EtCp)Cl2*": "Al to 2 Al and 2 Co; C to 1 Co (×2); C to 1 Al and 1 Co (×2); C to 1 Al; Cl to 1 Co", "AlCl2*": "Al to 2 Al and 1 Co; Cl to 1 Co", "(EtCp)*": "C to 1 Co (×2); C to 1 Al and 1 Co"}, "along_the_path": {"before": {"eV_against_the_top_on_the_structures_mesh": -0.58, "parting_Al1–C16_Å": 2.16, "bonded": "Al to 2 Al and 2 Co; C to 1 Co (×2); C to 1 Al and 1 Co (×2); C to 1 Al; Cl to 1 Co"}, "top": {"eV_against_the_top_on_the_structures_mesh": 0.0, "parting_Al1–C16_Å": 3.37, "bonded": "Al to 2 Al and 1 Co; C to 1 Co (×2); C to 1 Al and 1 Co (×2); C to 1 Al; Cl to 1 Co"}, "after": {"eV_against_the_top_on_the_structures_mesh": -0.02, "parting_Al1–C16_Å": 3.52, "bonded": "Al to 2 Al and 1 Co; C to 1 Co (×2); C to 1 Al and 1 Co (×3); Cl to 1 Co"}}, "at_the_top": {"bonds_to_the_slab_Å": {"Al1–Co(s)": [2.23], "Al1–Al(s)": [2.85, 3.11], "C9–Co(s)": [2.06], "C10–Co(s)": [2.14], "C10–Al(s)": [2.37], "C12–Co(s)": [2.22], "C12–Al(s)": [2.35], "C14–Co(s)": [2.03], "C16–Al(s)": [2.29], "Cl18–Co(s)": [2.44]}, "own_bonds_Å": {"C2–C6": 1.53, "C6–C9": 1.52, "C9–C10": 1.45, "C10–C12": 1.5, "C12–C14": 1.43, "C9–C16": 1.48, "C14–C16": 1.44, "Al1–Cl18": 2.29, "Al1–Cl19": 2.13}, "bader_charge_e": -0.55, "bader_charges_e": {"Al1": 1.9, "C2": 0.03, "C6": 0.06, "C9": -0.11, "C10": -0.3, "C12": -0.31, "C14": -0.12, "C16": -0.36, "Cl18": -0.74, "Cl19": -0.81}, "work_function_eV": {"clean": 5.01, "with_it": 4.72}, "d_band_centre_of_the_bonded_atoms_when_clean_eV": -0.72, "moment_of_the_cell_μB": 1.0, "largest_move_of_a_slab_atom_Å": 0.26, "wavenumbers_cm-1": "35i 45 51 76 86 97 113 150 154 157 168 200 203 215 261 291 332 341 406 519 546 573 653 698 743 764 775 821 863 880 933 936 998 1024 1029 1038 1118 1170 1231 1269 1282 1291 1334 1357 1363 1416 1442 1444 2902 2944 2945 3012 3020 3034 3043 3060 3104", "structure_Å": "Al1 0.00 0.00 1.94; C2 2.85 -2.35 4.37; H3 3.22 -3.36 4.63; H4 3.37 -1.62 5.01; H5 1.78 -2.31 4.62; C6 3.10 -2.04 2.89; H7 4.18 -2.03 2.67; H8 2.74 -1.01 2.68; C9 2.42 -3.04 1.98; C10 2.98 -4.37 1.82; H11 3.93 -4.63 2.29; C12 1.85 -5.36 1.87; H13 2.00 -6.38 2.22; C14 0.63 -4.64 2.09; H15 -0.26 -5.05 2.56; C16 0.95 -3.23 2.02; H17 0.27 -2.52 2.49; Cl18 -1.84 -1.30 2.34; Cl19 0.60 0.65 3.88; Al(s) 0.63 -2.30 -0.05; Al(s) -1.70 0.95 -0.13; Co(s) 0.64 0.10 -0.19; Co(s) 2.99 -3.25 0.00; Al(s) 3.02 -5.72 -0.13; Co(s) 0.66 -4.84 0.07; Co(s) -1.72 -1.56 -0.08"}}, "notes": ["Whatever has over nine atoms other than H is in a wider cell than the rest. Each energy is taken against its own cell's clean slab.", "No barrier was sought between the gas and its adsorbed state."], "doubts": ["Some of these results are doubtful; see the notes after them."], "notes_on_the_results": {"doubts": ["Al(EtCp)Cl2* has a ring that lies on the slab, and holds its Al by only one carbon, so it's well on the way to splitting.", "The top has a moment, but r²SCAN+rVV10 would make the whole slab a magnet. So that method ran without spin, and its energy includes rev-vdW-DF2's change with spin, of -0.01 eV.", "The top had the program's warning on its electronic state: unconfirmed state."]}, "run_times": ["a search for a fragment's poses with the learned potential PET-MAD (131 atoms): 928 s on 16 vCPUs (AMD EPYC).", "a search for a step's saddles with the learned potential PET-MAD (131 atoms): 1,705 s on 16 vCPUs (AMD EPYC).", "rev-vdW-DF2 search for a saddle and its ends in our DFT code, with the learned potential PET-MAD choosing the steps (131 atoms): 1,114 s on 16 vCPUs (AMD EPYC).", "rev-vdW-DF2 relaxation of a slab in our DFT code (112 atoms): 90 s on 16 vCPUs (AMD EPYC).", "rev-vdW-DF2 single point on a slab in our DFT code, with a search for lower electronic states, 4 runs (112 to 131 atoms): 39 to 1,562 s each on 16 vCPUs (AMD EPYC).", "r²SCAN+rVV10 single point on a slab in our DFT code, with a search for lower electronic states, 2 runs (112 to 131 atoms): 229 to 638 s each on 16 vCPUs (AMD EPYC, Intel Xeon).", "optB88-vdW single point on a slab in our DFT code, with a search for lower electronic states, 2 runs (112 to 131 atoms): 59 to 1,925 s each on 16 vCPUs (AMD EPYC).", "RPBE single point on a slab in our DFT code, with a search for lower electronic states, 2 runs (112 to 131 atoms): 37 to 1,713 s each on 16 vCPUs (AMD EPYC).", "searches for saddles and their ends with a learned potential, and not DFT (131 atoms): 10 s on one shared H100.", "rev-vdW-DF2 force constants of an adsorbate by finite differences in our DFT code, 4 runs (131 atoms): 517 to 2,125 s each on 16 vCPUs (AMD EPYC, Intel Xeon)."]}